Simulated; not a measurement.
{"formula": "Ag2S2O7", "space_group": "C2/m", "property": "electric field gradients and quadrupole couplings", "method": {"name": "r²SCAN", "program": "dft", "known_error": "In our tests on 74 crystals, 83 quadrupole couplings of various elements lay typically 10% from the measured ones, and within 25% four times in five, though small ones can be far off."}, "notes": ["The gradients are for atoms at rest. Vzz is the tensor's principal value of largest size. A coupling is the size of eQVzz/h, for the isotope's tabulated quadrupole moment Q (Stone, IAEA, INDC(NDS)-0833, 2021). A site's number counts its element's sites in the structure's order.", "The remaining notes are on the crystal's structure and ground state.", "r²SCAN puts Cu's and Ag's filled d levels too high, so such a compound's gap is typically 0.8 to 1.5 eV too narrow, and can close."], "caution": "The crystal's structure or ground state is in some doubt; see the notes after the results.", "values": {"sites": {"Ag": {"Vzz_1e21_V_per_m2": 4.1, "asymmetry": 0.19}, "S": {"Vzz_1e21_V_per_m2": 9.64, "asymmetry": 0.02, "isotope": "33S", "quadrupole_coupling_size_MHz": 16.2, "highest_NQR_line_MHz": 8.09}, "O1": {"Vzz_1e21_V_per_m2": 22.7, "asymmetry": 0.01, "Vzz_axis": "towards a neighbouring S", "isotope": "17O", "quadrupole_coupling_size_MHz": 14.0, "highest_NQR_line_MHz": 4.21}, "O2": {"Vzz_1e21_V_per_m2": 13.7, "asymmetry": 0.0, "Vzz_axis": "towards a neighbouring S", "isotope": "17O", "quadrupole_coupling_size_MHz": 8.51, "highest_NQR_line_MHz": 2.55}, "O3": {"Vzz_1e21_V_per_m2": 13.9, "asymmetry": 0.35, "Vzz_axis": "towards a neighbouring S", "isotope": "17O", "quadrupole_coupling_size_MHz": 8.59, "highest_NQR_line_MHz": 2.52}}}, "structure": {"cell": {"a": 7.019, "b": 9.334, "c": 4.738, "beta": 100.05}, "sites": [["Ag", "4g", 0, 0.3024, 0], ["S", "4i", 0.213, 0, 0.4194], ["O", "2c", 0, 0, 0.5], ["O", "4i", 0.3428, 0, 0.6938], ["O", "8j", 0.221, 0.1308, 0.256]], "relaxed_in": "r²SCAN", "starting_structure": "a calculated one from the Alexandria database"}, "ground_state": {"method": "r²SCAN", "program": "dft", "energy_above_hull_meV_per_atom": 60, "magnetic_order": "none"}, "notes_on_the_results": {"notes": ["By Löwdin's projections, O1's p orbital along the axis of Vzz holds 1.36 electrons, and the two across it 1.87 each on average; O2's p orbital along the axis of Vzz holds 1.45 electrons, and the two across it 1.77 each on average; O3's p orbital along the axis of Vzz holds 1.45 electrons, and the two across it 1.78 each on average. These counts move charge from anions to cations, so they compare only between sites with like neighbours, and to about 0.03 electron. In our tests such counts followed large changes of a gradient, but not always those of about 10%.", "The remaining notes are on the crystal's structure and ground state.", "The crystal lies 60 meV per atom above another structure of this formula, one from the Materials Project in space group P-1."]}, "run_times": {"this_property": ["r²SCAN single point with electric field gradients (11 atoms, 256 k-points): 25 s on 4 vCPUs (Intel Xeon).", "r²SCAN single point (11 atoms, 256 k-points): 34 s on 4 vCPUs (Intel Xeon).", "Together these used 3.9 vCPU-minutes."]}}